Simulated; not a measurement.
{"formula": "Ce2CdN2Te2", "space_group": "P4_2/nmc", "property": "relaxed structure and formation energy", "method": {"name": "r²SCAN", "program": "dft", "known_error": "On compounds other than oxides and halides in our tests, it missed measured formation enthalpies by 0.06 eV per atom and volumes by 1.6% on average. Its competing phases and elements may have used any of our builds. Put on one zero, their energies agreed within 0.13 meV per atom in nine of ten, but about one magnetic run in fifty ended in another state."}, "notes": ["A learned potential took the relaxation's first steps, and DFT finished it. No distortion of lower symmetry was looked for, except any that an order of spins or orbitals brings, so the crystal may be unstable against one.", "The values with spin–orbit coupling rest on a further run, with no atom moved. All the others leave it out.", "The hull is built from a list of measured and predicted phases of these elements, in the same method. Most of those were relaxed by a learned potential and then loosely by DFT, which in a few left the potential's cell as it was.", "Our list of phases has no other structure of this formula, so none was compared.", "With spin–orbit coupling a gap in r²SCAN is usually too narrow, so it needn't be nearer the real one than the gap without."], "caution": "Some of these results are doubtful; see the notes after them.", "structure": {"origin_choice": 2, "cell": {"a": 4.075, "c": 19.895}, "sites": [["Ce", "4d", 0.25, 0.25, 0.0542], ["Cd", "2a", 0.75, 0.25, 0.75], ["N", "4c", 0.75, 0.25, 0.5006], ["Te", "4d", 0.25, 0.25, 0.3481]], "relaxed_in": "r²SCAN", "before_relaxation": {"source": "a calculated one, made by putting other elements into a structure from the Materials Project or the Crystallography Open Database and relaxing it with the learned potential PET-OMat", "space_group": "P4_2/nmc", "origin_choice": 2, "cell": {"a": 4.083, "c": 20.071}, "sites": [["Ce", "4d", 0.25, 0.25, 0.0541], ["Cd", "2a", 0.75, 0.25, 0.75], ["N", "4c", 0.75, 0.25, 0.5009], ["Te", "4d", 0.25, 0.25, 0.3497]]}}, "values": {"formation_energy_eV_per_atom": -1.399, "energy_above_hull_meV_per_atom": 45, "cohesive_energy_eV_per_atom": 4.7, "band_gap_eV": 0.67, "gap_is_direct": true, "least_direct_gap_eV": 0.67, "density_g_per_cm3": 6.8, "volume_Å3_per_atom": 23.59, "magnetic_order": "none", "formation_energy_with_spin_orbit_eV_per_atom": -1.4, "band_gap_with_spin_orbit_eV": 0.42, "least_direct_gap_with_spin_orbit_eV": 0.42, "dimensions_of_bonding": 3, "is_polar": false, "nearest_neighbours_Å": {"Ce–N": 2.3, "Cd–Te": 2.82}, "neighbours": {"Ce": "4 N (2 at 2.30 and 2 at 2.31 Å) and 4 Te at 3.48 Å [CeN₄Te₄ square antiprism; 1 more Te at 4.10 Å]", "Cd": "4 Te at 2.82 Å [CdTe₄ tetrahedron, angles 92 to 119°]", "N": "4 Ce (2 at 2.30 and 2 at 2.31 Å)", "Te": "2 Cd at 2.82 Å (92° apart) and 4 Ce at 3.48 Å"}, "shortest_distances_of_other_pairs_Å": {"Ce–Ce": 3.6}, "lowest_mixture_of_other_formulas": [{"formula": "Ce2N2Te", "space_group": "I4/mmm", "share_of_atoms": 0.714, "formation_energy_eV_per_atom": -1.794, "structure_is_by_analogy": true}, {"formula": "CdTe", "space_group": "F-43m", "share_of_atoms": 0.286, "formation_energy_eV_per_atom": -0.568, "structure_is_from": "the Materials Project"}], "energy_above_that_mixture_meV_per_atom": 45}, "notes_on_the_results": {"notes": ["With a gap as narrow as this crystal's, r²SCAN can put the wrong valley lowest, as it does in Ge.", "Through its 4 N and 4 Te, Ce shares faces with 4 Ce, edges with 4 Ce and 2 Cd, and corners with 4 Ce and 4 Cd. Through its 4 Te, Cd shares edges with 4 Ce, and corners with 8 Ce and 4 Cd (Cd–Te–Cd 92°).", "The formation energy is relative to fcc Ce, hcp Cd, N₂ molecules and trigonal Te.", "No moments survive from a start with parallel spins.", "The band gap is direct, at Γ.", "Without spin–orbit coupling, a narrow gap in r²SCAN of a compound of Sb, Te, Hg or Tl can be too wide as well as too narrow."]}, "run_times": {"relaxation_and_ground_state": ["r²SCAN single point, 4 runs (14 atoms): from 14 s (36 k-points) to 56 s (256 k-points) on 4 vCPUs (Intel Xeon), summing to 2.4 min.", "r²SCAN relaxation (14 atoms, 50 k-points, 5 steps): 51 s on 4 vCPUs (Intel Xeon).", "r²SCAN single point with band energies (14 atoms, 64 k-points, bands at 90 k-points): 12 s on 16 vCPUs (Intel Xeon).", "r²SCAN single point with band energies (14 atoms, 64 k-points, bands at 17 k-points): 50 s on 4 vCPUs (Intel Xeon).", "r²SCAN+SOC single point with band energies, 2 runs (14 atoms, 36 k-points): 10 s (bands at 12 k-points) and 34 s (with a search for the band edges over many further k-points) on 16 vCPUs.", "Together these used 31 vCPU-minutes."]}}